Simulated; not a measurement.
{"formula": "Sc2CoSi", "space_group": "Amm2", "property": "plasma frequency and Fermi velocity", "method": {"name": "r²SCAN", "program": "The DFT code and BoltzTraP2 26.3.1", "known_error": "In our tests on 28 metals, its plasma frequencies missed the measured ones by 13% in the median and were mostly too high, most of all in the magnets Fe and FeSn, at 1.7 and 2.6 times the measured."}, "notes": ["BoltzTraP2 interpolated the bands from 264 irreducible k-points. The sums over the Fermi surface are at 300 K, without spin–orbit coupling. The plasma frequency is Drude's, unscreened. All electrons are taken to have one mean free path λ, which isn't calculated. Correlations that make electrons heavier are left out.", "These are the figures of the magnetic order that is given, and can change much with that order.", "The remaining notes are on the crystal's structure and ground state.", "r²SCAN puts the magnetic metals Cr, Fe and Co too low in energy beside many of their compounds, so one that has been made can seem unstable, most of all where that element is among its competing phases.", "r²SCAN can give a metal moments that are too large, or that the real one lacks, and can choose the wrong order."], "values": {"plasma_frequency_eV": 2.94, "rms_fermi_velocity_1e5_m_per_s": 3.11, "resistivity_times_mean_free_path_1e-16_ohm_m2": 18.9, "lowest_plasma_frequency_eV": 1.26, "highest_plasma_frequency_eV": 4.29, "resistivity_times_mean_free_path_along_best_axis_1e-16_ohm_m2": 9.83, "resistivity_times_mean_free_path_along_worst_axis_1e-16_ohm_m2": 74.4}, "structure": {"cell": {"a": 4.012, "b": 3.426, "c": 10.127}, "sites": [["Sc", "2a", 0, 0, 0], ["Sc", "2b", 0.5, 0, 0.2912], ["Co", "2a", 0, 0, 0.7111], ["Si", "2b", 0.5, 0, 0.578]], "relaxed_in": "r²SCAN", "starting_structure": "a calculated one from the Alexandria database"}, "ground_state": {"method": "r²SCAN", "program": "dft", "energy_above_hull_meV_per_atom": 110, "magnetic_order": "antiferromagnetic"}, "notes_on_the_results": {"notes": ["The plasma frequency is 4.29 eV along b, 2.42 along a and 1.26 along c, with a root mean square of 2.94. On their own k-mesh, these sums have 0.59 states per eV and atom at the Fermi level.", "The resistivity times λ is 9.83 × 10⁻¹⁶ Ω m² along b, 22.8 along a and 74.4 along c, with a harmonic mean of 18.9."]}, "run_times": {"this_property": ["r²SCAN single point with band energies, 3 runs (8 atoms, 1,650 k-points, spin-polarised): from 35 s (bands at 110 k-points) to 41 s (bands at 264 k-points) on 16 vCPUs (AMD EPYC), summing to 1.9 min.", "BoltzTraP2, band interpolation and Boltzmann transport, 2 runs (8 atoms, 12 bands): 4 s (110 irreducible k-points) and 5 s (264 irreducible k-points) on 4 vCPUs (Intel Xeon).", "Together these used 30 vCPU-minutes."]}}